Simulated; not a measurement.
{"formula": "Rh4Ir5", "space_group": "I4/mmm", "property": "electric field gradients and quadrupole couplings", "method": {"name": "r²SCAN", "program": "dft", "known_error": "These runs use's own PAW data, which differ from the ground state's."}, "notes": ["The gradients are for atoms at rest. Vzz is the tensor's principal value of largest size. A coupling is the size of eQVzz/h, for the isotope's tabulated quadrupole moment Q (Stone, IAEA, INDC(NDS)-0833, 2021). A site's number counts its element's sites in the structure's order.", "Spin–orbit coupling is left out, which can move the gradients at and beside Ir. In our tests it moved some heavy elements' by next to nothing, and Bi's in Bi₂Se₃ by over half."], "caution": "Some of these results are doubtful; see the notes after them.", "values": {"sites": {"Rh": {"Vzz_1e21_V_per_m2": -0.62, "asymmetry": 0.6}, "Ir1": {"Vzz_1e21_V_per_m2": 3.38, "asymmetry": 0.0, "Vzz_axis": "along c", "isotope": "191Ir", "quadrupole_coupling_size_MHz": 66.8, "highest_NQR_line_MHz": 33.4}, "Ir2": {"Vzz_1e21_V_per_m2": -2.04, "asymmetry": 0.36, "Vzz_axis": "at right angles to c (towards a neighbouring Ir)", "isotope": "191Ir", "quadrupole_coupling_size_MHz": 40.2, "highest_NQR_line_MHz": 20.5}}}, "structure": {"cell": {"a": 8.108, "c": 3.826}, "sites": [["Rh", "8h", 0.3338, 0.3338, 0], ["Ir", "2a", 0, 0, 0], ["Ir", "8i", 0.335, 0, 0]], "relaxed_in": "r²SCAN", "starting_structure": "a calculated one from the Open Quantum Materials Database"}, "ground_state": {"method": "r²SCAN", "program": "dft", "energy_above_hull_meV_per_atom": 0, "magnetic_order": "none"}, "notes_on_the_results": {"notes": ["By Löwdin's projections in the DFT code, Ir1's d orbitals hold 7.82 electrons, and dxy + dx²−y² − (dxz + dyz)/2 − dz² is 0.00, with z along the axis of Vzz; Ir2's d orbitals hold 7.83 electrons, and dxy + dx²−y² − (dxz + dyz)/2 − dz² is +0.01, with z along the axis of Vzz. These counts move charge from anions to cations, so they compare only between sites with like neighbours, and to about 0.03 electron. A positive imbalance makes Vzz more positive, but uneven p orbitals, which aren't counted, often outweigh it.", "The gradient at Ir1 and Ir2 is less sure than the known error says.", "At Rh, a coarser mesh of k-points may change the gradient by up to a quarter, or by 0.04 × 10²¹ V/m² where it is small."]}, "run_times": {"this_property": ["r²SCAN single point with electric field gradients (9 atoms, 3,000 k-points): 89 s on 4 vCPUs (Intel Xeon).", "r²SCAN single point with electric field gradients on a coarser k-mesh as a check (9 atoms, 1,536 k-points): 34 s on 4 vCPUs (Intel Xeon).", "r²SCAN single point (9 atoms, 648 k-points): 20 s on 4 vCPUs (AMD EPYC).", "Together these used 9.5 vCPU-minutes."]}}